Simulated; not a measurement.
{"formula": "Mn2Sb2O7", "space_group": "P3_121", "property": "band gap", "method": {"name": "HSE06, without phonons or spin–orbit coupling, but for the values that name the coupling", "program": "dft", "known_error": "In our tests on eight chalcogenides of divalent manganese, HSE06 missed the measured gap by 0.3 eV on average, and was about 1 eV too narrow in the one oxide."}, "notes": ["The least direct gap is taken within one spin.", "That is with the moments along c, and is only an estimate, since a magnet's band edges may be other states in the two methods.", "The remaining notes are on the crystal's structure and ground state.", "r²SCAN+U can choose the wrong magnetic order, or give one to a crystal that really has none."], "caution": "The crystal's structure or ground state is in some doubt; see the notes after the results.", "values": {"band_gap_eV": 1.86, "gap_type": "between opposite spins", "valence_top_at": "H", "conduction_bottom_at": "Γ", "least_direct_gap_eV": 2.22, "least_direct_gap_at": "Γ", "band_gap_with_spin_orbit_eV": 1.87, "sizes_of_the_largest_moments_within_atomic_spheres_μB": {"Mn": 4.33}}, "structure": {"cell": {"a": 7.237, "c": 17.362}, "sites": [["Mn", "3a", 0.132, 0, "1/3"], ["Mn", "3b", 0.1816, 0, "5/6"], ["Mn", "6c", 0.1244, 0.4873, 0.3302], ["Sb", "3a", 0.6874, 0, "1/3"], ["Sb", "3b", 0.6664, 0, "5/6"], ["Sb", "6c", 0.1635, 0.5002, 0.8293], ["O", "6c", 0.031, 0.2286, 0.5298], ["O", "6c", 0.0373, 0.1848, 0.0545], ["O", "6c", 0.0558, 0.6126, 0.4645], ["O", "6c", 0.0589, 0.6896, 0.0535], ["O", "6c", 0.1529, 0.5605, 0.72], ["O", "6c", 0.1751, 0.435, 0.9374], ["O", "6c", 0.1974, 0.5544, 0.1905]], "relaxed_in": "r²SCAN+U (U = 1.7 eV on Mn)", "starting_structure": "a measured one from the Crystallography Open Database"}, "ground_state": {"method": "r²SCAN+U", "program": "dft", "energy_above_hull_meV_per_atom": 21, "band_gap_eV": 0.97, "band_gap_with_spin_orbit_eV": 0.98, "magnetic_order": "ferrimagnetic", "kind_of_order_is_decided_in_this_method": false}, "notes_on_the_results": {"notes": ["The valence top is in the spin of the negative moments, and the conduction bottom in the other.", "The gap with spin–orbit coupling is HSE06's, plus the 0.01 eV that the coupling adds to the gap in r²SCAN+U on this structure.", "The remaining notes are on the crystal's structure and ground state.", "The magnetic order is undecided, since the lowest states are too close to rank with confidence.", "The gap depends on the order: in r²SCAN+U and on the same k-points, another state, with a net moment of 5.0 μB per formula unit, has a gap that is 0.08 eV narrower."]}, "run_times": {"this_property": ["HSE06 single point with band energies (66 atoms, 9 k-points, bands at 1 k-point, spin-polarised): 92 s on 32 vCPUs (AMD EPYC)."]}}